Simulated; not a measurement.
{"formula": "Fe4S5", "space_group": "P4/n", "property": "Bader charges", "method": {"name": "r²SCAN+rVV10, with Bader's analysis of the density", "program": "our DFT code", "known_error": "In our tests on over 100 crystals, our DFT code's and VASP's mean charges of an element differed by 0.01 e in the median, and by about 0.3 e at most, in perchlorates, where our DFT code's match a calculation with all the electrons."}, "notes": ["A Bader charge is not an oxidation state: in a salt it's usually smaller, and in an alloy it also counts how the atoms share the space.", "Our own script averages the atoms' charges, and gives any maximum of the density on a bond between two like atoms of a non-metal or metalloid to those atoms.", "The remaining notes are on the crystal's structure and ground state.", "r²SCAN's large moments can open a gap in a chalcogenide or pnictide of Fe, Co or Ni that is really a metal, as FeSe is, though a real gap may also be over twice as wide.", "r²SCAN+rVV10 can choose the wrong magnetic order, or give one to a crystal that really has none."], "caution": "The crystal's structure or ground state is in some doubt; see the notes after the results.", "structure": {"origin_choice": 2, "cell": {"a": 8.296, "c": 5.254}, "sites": [["Fe", "8g", 0.0406, 0.1562, 0.0148], ["S", "2c", 0.25, 0.25, 0.7689], ["S", "8g", 0.0449, 0.6356, 0.7435]], "relaxed_in": "r²SCAN+rVV10", "starting_structure": "a calculated one from the Alexandria database"}, "values": {"mean_charges_e": {"Fe": 1.01, "S": -0.81}, "mean_basin_volumes_Å3": {"Fe": 11.6, "S": 26.9}}, "ground_state": {"method": "r²SCAN+rVV10", "program": "our DFT code", "energy_above_hull_meV_per_atom": 7, "magnetic_order": "antiferromagnetic"}, "notes_on_the_results": {"notes": ["The remaining notes are on the crystal's structure and ground state.", "Only estimates put some other structures of this formula higher, so one may still be lower. They rest on stored DFT results in our DFT code's r²SCAN, shifted by a fit to the scale of our DFT code's r²SCAN+rVV10. Only the shift depends on structures that a learned potential relaxed.", "In its magnetic order, a distortion strains the crystal by up to 1.6% and shifts atoms by up to 0.05 Å, which is averaged out in the structure that is given."]}, "run_times": {"this_property": ["Our DFT code, r²SCAN+rVV10 single point with Bader charges (36 atoms, 60 k-points, spin-polarised): 82 s on 16 vCPUs (AMD EPYC)."]}}